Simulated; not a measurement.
{"formula": "CuInSe2", "space_group": "I-42d", "property": "relaxed structure and ground state", "method": {"name": "PBEsol", "program": "VASP 6.6.1", "in_general": "The crystal is relaxed with density functional theory in VASP, a plane-wave PAW code, using PBEsol, a GGA functional, with spin. DFT starts from a learned potential's guess (PET-MAD or PET-OMat) where that lies near the starting structure, and from the starting structure too where the guess goes far. A few collinear magnetic orders are tried wherever a moment survives, and the relaxation keeps the starting symmetry unless such an order lowers it. All this is at 0 K, for perfectly ordered crystals, without zero-point energy, spin–orbit coupling, a Hubbard U or long-range dispersion forces. VASP gives the energies, forces and stresses, and our own optimiser moves the atoms and the cell, with the stress corrected for the finite cutoff."}, "structure": {"cell": {"a": 5.766, "c": 11.599}, "sites": [["Cu", "4a", 0, 0, 0], ["In", "4b", 0, 0, 0.5], ["Se", "8d", 0.2162, 0.25, 0.125]], "relaxed_in": "PBEsol", "starting_structure": "a measured one from the Crystallography Open Database", "before_relaxation": {"space_group": "I-42d", "cell": {"a": 5.784, "c": 11.621}, "sites": [["Cu", "4a", 0, 0, 0], ["In", "4b", 0, 0, 0.5], ["Se", "8d", 0.2274, 0.25, 0.125]]}}, "values": {"volume_Å3_per_atom": 24.1, "density_g_per_cm3": 5.79, "formation_energy_eV_per_atom": -0.408, "band_gap_eV": 0.0, "magnetic_order": "none"}, "measured": ["Measured at 293 K: a = 5.784 Å and c = 11.621 Å (Souilah et al., Journal of Solid State Chemistry, 2010; COD 1563481). The relaxed volume is 0.8% smaller. In the measured cell, the relaxed fractional coordinates put every atom within 0.07 Å of its measured place."], "notes_on_the_results": {"notes": ["Relaxed CuInSe₂: space group I-42d, 8 atoms in the primitive cell, 24.10 Å³ per atom, 5.79 g/cm³", "Neighbours: Cu has 4 Se at 2.39 Å [CuSe₄ tetrahedron, angles 105 to 112°]. In has 4 Se at 2.62 Å [InSe₄ tetrahedron]. Se has 2 Cu at 2.39 Å and 2 In at 2.62 Å.", "Formation energy: −0.408 eV per atom, from fcc Cu (space group Fm-3m), tetragonal In (space group I4/mmm) and trigonal Se (space group P3_121).", "Magnetism: no moments. No lower state came from starting with parallel spins.", "Band gap (PBEsol): none, or under 0.05 eV, as the valence and conduction bands touch or nearly do. The density of states at the Fermi level, averaged over about 0.1 eV, is under 0.02 per eV per atom."]}, "run_times": {"this_calculation": ["VASP, PBEsol single point, 4 runs (8 atoms): from 26 s (147 k-points, light settings) to 50 s (147 k-points, spin-polarised, light settings) on 16 vCPUs, summing to 2.4 min.", "The learned potential PET-OMat, finite-difference Hessian to precondition DFT's relaxation (8 atoms): 10 s on 4 vCPUs (AMD EPYC).", "VASP, PBEsol relaxation (8 atoms, 5×5×5 k-mesh, 3 steps): 90 s on 16 vCPUs (AMD EPYC).", "VASP, PBEsol single point with band energies (8 atoms, 245 k-points, bands at 256 k-points): 3.5 min on 16 vCPUs (AMD EPYC).", "Together these used 2.0 vCPU-hours."]}}